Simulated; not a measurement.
{"formula": "KAl(SeO4)2", "space_group": "P-3", "property": "band gap", "method": {"name": "HSE06, without phonons or spin–orbit coupling, but for the values that name the coupling", "program": "dft", "known_error": "In our tests on crystals other than halides to which it gave 4 to 6 eV, HSE06 missed 14 measured band gaps by 0.4 eV on average, nearly always too narrow, and 28 edges of absorption by as much, either way."}, "structure": {"cell": {"a": 4.891, "c": 8.192}, "sites": [["K", "1a", 0, 0, 0], ["Al", "1b", 0, 0, 0.5], ["Se", "2d", "1/3", "2/3", 0.2973], ["O", "2d", "1/3", "2/3", 0.1002], ["O", "6g", 0.0381, 0.3271, 0.3621]], "relaxed_in": "r²SCAN", "starting_structure": "a calculated one, made by putting other elements into a structure from the Materials Project or the Crystallography Open Database and relaxing it with the learned potential PET-OMat"}, "values": {"band_gap_eV": 5.85, "gap_type": "indirect", "valence_top_at": "A", "conduction_bottom_at": "Γ", "least_direct_gap_eV": 6.01, "least_direct_gap_at": "Γ", "band_gap_with_spin_orbit_eV": 5.85}, "ground_state": {"method": "r²SCAN", "program": "dft", "energy_above_hull_meV_per_atom": 0, "band_gap_eV": 4.53, "magnetic_order": "none"}, "notes_on_the_results": {"notes": ["Spin–orbit coupling doesn't change the gap in r²SCAN on this structure, and so is taken not to change HSE06's."]}, "run_times": {"this_property": ["HSE06 single point with band energies (12 atoms, 36 k-points, bands at 3 k-points): 12 s on 16 vCPUs (Intel Xeon).", "r²SCAN+SOC single point with band energies (12 atoms, 75 k-points, with a search for the band edges over many further k-points): 9 s on 16 vCPUs (Intel Xeon).", "Together these used 5.6 vCPU-minutes.", "Of these, the runs added for a study of the band edges with spin–orbit coupling (methods run: r²SCAN+SOC) used 2.4 vCPU-minutes.", "A calculation may also rest on runs that weren't added for it."]}}